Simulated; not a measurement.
{"title": "On SnF₄(001), one Sn atom takes 3 NH₂ in exchange for the surface's halide", "sort": "ligand exchange", "process": "A model of a step in thermal atomic layer etching. Materials and reagents are varied systematically, so this pair needn't be a known or workable etch.", "surface": "SnF₄(001). The reacting atom is one of the top Sn atoms, chosen for its low coordination. It starts with 6 F as neighbours, of which 2 F are terminal.", "notation": "Each energy is that of its equation's right side less the left, so it's negative where energy is released. What isn't in square brackets is a gas.", "series": [{"series": "On fluorides and fluorinated surfaces, a metal atom takes 3 NH₂ in exchange for the surface's halide", "what_changes": "the surface", "here": "SnF₄(001)"}, {"series": "On SnF₄(001), one Sn atom takes 3 of an anionic ligand in exchange for the surface's halide", "what_changes": "the ligand", "here": "NH₂"}, {"series": "On SnF₄(001), one Sn atom takes one NH₂ after another", "what_changes": "their number", "here": 3}], "method": {"slab": "The slab was cut from the crystal, at r²SCAN+rVV10's lattice, as a stoichiometric and nonpolar one whose ending the learned potential PET-MAD chose. Both its sides were relaxed in r²SCAN+rVV10 before its lowest atoms were held. For this record DFT relaxed all but the 40 held atoms of the slab's 150 (Sn₃₀F₁₂₀), in a periodic cell of 12.84 by 12.84 Å at 90° (1.65 nm²) that is 30 Å high.", "dft": "Plane-wave PAW DFT in our DFT code, with a cutoff of 570 eV (around which the plane waves fade out), the Γ point alone, Gaussian smearing of 0.02 eV and a dipole correction. Each gas is one molecule in a box, at the same cutoff. Structures were converged on r²SCAN+rVV10's own forces, to 0.03 eV/Å unless a doubt says otherwise, by our optimiser, in which a learned potential only chooses the next point. Each energy is then a single point with a search for lower electronic states, magnetic ones included. The values in HSE06-D3(BJ), rev-vdW-DF2, RPBE and ωB97M-V are such single points on r²SCAN+rVV10's structures, and not those methods' own minima or saddles. RPBE has no dispersion term, so can put a state that dispersion binds, as it does a large adsorbed molecule, far too high.", "search": "Each changed surface was searched with the potential PET-MAD-S 1.6, learned from r²SCAN without spin, with D3(BJ) added, in 432 to 480 relaxations from random starts, short hot dynamics, ligands placed anew and hops of anions. Only forms in which every ligand is whole and bonded to the reacting atom, and no other metal atom has moved by over 1.6 Å, were counted. Those counts include a deeper search, from new starts and with more moves of anions, for the surface with 2 NH₂ on its Sn atom and 2 F fewer, the surface with 3 NH₂ on its Sn atom and 3 F fewer and the surface without its Sn atom and 4 F. The vacancy was also searched without the limit on moves, which gained 0.1 eV at most. Molecules' shapes and spins were searched with the learned potential OrbMol-v2. DFT relaxed the lowest one or few of each, and its own lowest is given. A lower form may exist.", "crystal": "The bulk crystal is SnF₄ in the space group I4/mmm, relaxed in r²SCAN+rVV10, with a 6×6×7 mesh of k-points."}, "known_errors": ["This sort missed our check against the temperatures at which chlorosilanes and TiCl₄ begin to etch fluoride powders, which tests only an order. Over 17 cases, the energy of an atom's whole removal from one flat face in r²SCAN+rVV10 put 28 of 38 like pairs (74%) in the measured order, where the mark was 75% and chance gives 50%. Those cases rest on seven slabs, and no other ligand or sort of surface was tested.", "A search with twice the effort and another seed led DFT to a form of one of the changed surfaces over 0.1 eV lower in 11 of 46 repeated cases (by up to 1.33 eV). Those repeats were made without any deeper search. On halides, slabs with 1.5 to 2.1 times the atoms changed 12 cases' energies by 0.076 eV on average (2.1% of their mean size), and by at most 0.22. VASP, on the same structures and where it found the same total moments, changed 26 cases' energies by 0.035 eV on average (1.3% of their mean size), and by at most 0.18. A finer k-mesh changed 24 cases' energies by 0.007 eV on average (0.2% of their mean size), and by at most 0.08.", "With two or more ligands on the atom, one search alone can miss a far lower form. ", "Molecules and crystals passed our check of the changes between like cases, against measured or tabulated enthalpies, which include the vibrations that these energies lack. r²SCAN+rVV10's mean errors, with their shares of the enthalpies' mean size, were 0.17 eV (5%) for 19 sublimations of halides, 0.10 eV (9%) for 13 gaseous dimers and adducts, 0.31 eV (33%) for 9 gas reactions that each exchange two to four F for Cl (half of it from InF₃ alone) and 0.33 eV (35%) for 4 reactions that form gaseous acetylacetonates. In the first two groups its values mostly lie above the enthalpies. On r²SCAN+rVV10's structures the four shares were 4, 8, 50 and 52% in HSE06-D3(BJ); 11, 10, 39 and 46% in rev-vdW-DF2; 43, 42, 41 and 53% in RPBE; 4, 5, 35 and 24% in ωB97M-V.", "Energies are electronic ones, extrapolated to no smearing, with no zero-point, thermal or entropy terms and no spin–orbit coupling. They hold for this slab and coverage, and the slab's size wasn't varied for this case.", "These are differences between minima. No barrier was calculated, nor any decomposition of the ligands, and each gas is the one written molecule, though some would condense or form larger ones."], "values": [{"quantity": "energy to take up the last ligand from its acid", "definition": "[the surface with 2 NH₂ on its Sn atom and 2 F fewer] + NH₃ → [the surface with 3 NH₂ on its Sn atom and 3 F fewer] + HF", "eV": {"r²SCAN+rVV10": 0.15, "HSE06-D3(BJ)": -0.01, "rev-vdW-DF2": -0.01, "RPBE": 0.13, "ωB97M-V": 0.09}, "agreement": "The 4 methods with dispersion lie on both sides of zero, and span 0.16 eV, or 107% of r²SCAN+rVV10's value. RPBE, without dispersion, has the same sign as r²SCAN+rVV10."}, {"quantity": "energy for the atom to leave with its ligands", "definition": "[the surface with 3 NH₂ on its Sn atom and 3 F fewer] → [the surface without its Sn atom and 4 F] + SnF(NH₂)₃", "eV": {"r²SCAN+rVV10": 5.67, "HSE06-D3(BJ)": 5.38, "rev-vdW-DF2": 4.84, "RPBE": 2.87, "ωB97M-V": 5.38}, "agreement": "The 4 methods with dispersion agree on the sign, and span 0.83 eV, or 15% of r²SCAN+rVV10's value. RPBE, without dispersion, has the same sign as r²SCAN+rVV10."}, {"quantity": "energy for the atom to leave as its plain halide", "definition": "[the starting surface] → [the surface without its Sn atom and 4 F] + SnF₄", "eV": {"r²SCAN+rVV10": 4.56, "HSE06-D3(BJ)": 4.04, "rev-vdW-DF2": 3.28, "RPBE": 1.47, "ωB97M-V": 4.3}, "agreement": "The 4 methods with dispersion agree on the sign, and span 1.28 eV, or 28% of r²SCAN+rVV10's value. RPBE, without dispersion, has the same sign as r²SCAN+rVV10."}, {"quantity": "energy of the whole removal from this site", "definition": "[the starting surface] + 3 NH₃ → [the surface without its Sn atom and 4 F] + SnF(NH₂)₃ + 3 HF", "eV": {"r²SCAN+rVV10": 6.04, "HSE06-D3(BJ)": 5.23, "rev-vdW-DF2": 4.59, "RPBE": 2.94, "ωB97M-V": 5.57}, "agreement": "The 4 methods with dispersion agree on the sign, and span 1.45 eV, or 24% of r²SCAN+rVV10's value. RPBE, without dispersion, has the same sign as r²SCAN+rVV10."}, {"quantity": "energy of the whole removal from the bulk crystal", "definition": "[one Sn atom's share of the bulk crystal] + 3 NH₃ → SnF(NH₂)₃ + 3 HF", "eV": {"r²SCAN+rVV10": 3.61, "HSE06-D3(BJ)": 2.93, "rev-vdW-DF2": 2.78, "RPBE": 1.76, "ωB97M-V": 3.24}, "agreement": "The 4 methods with dispersion agree on the sign, and span 0.83 eV, or 23% of r²SCAN+rVV10's value. RPBE, without dispersion, has the same sign as r²SCAN+rVV10."}], "states": {"about": "All of these are r²SCAN+rVV10's, unless a key names another method. An atom's number is its place in the cell, and a bonded neighbour is any atom within about 1.3 times the sum of the covalent radii. A slab's gap and edges are those of the whole thin slab at its k-points, surface states and underside included, so they aren't the material's own. Where a molecule has no bound empty level, its LUMO is a state of its box. The dipole is the whole cell's, and is positive where its positive end is on top. Numbers differ from state to state. Positions are those of the reacting atom, its ligands and their bonded neighbours, or of the atoms around a vacancy, with the vacuum along +z.", "each": [{"state": "the starting surface", "formula": "Sn₃₀F₁₂₀", "bonded_neighbours_Å": {"Sn13": "F79 1.87, F80 1.89, F78 2.03, F83 2.03, F117 2.03, F92 2.03"}, "bonds_that_tie_it_to_the_surface_Å": {"Sn13": [2.03, 2.03, 2.03, 2.03]}, "bader_charges_e": {"Sn13": 2.87}, "gap_eV": {"r²SCAN+rVV10": 4.47, "HSE06-D3(BJ)": 5.94}, "band_edges_from_the_vacuum_eV": {"r²SCAN+rVV10": {"highest_filled": -11.32, "lowest_empty": -6.85}, "HSE06-D3(BJ)": {"highest_filled": -12.55, "lowest_empty": -6.61}}, "dipole_e_Å": 0.0, "positions_Å": "Sn13 6.42 0.00 15.54; F78 7.06 1.93 15.56; F79 6.42 0.00 17.41; F80 6.42 0.00 13.65; F83 8.35 -0.64 15.56; F92 5.78 -1.93 15.56; F117 4.49 0.64 15.56"}, {"state": "the surface with 2 NH₂ on its Sn atom and 2 F fewer", "formula": "Sn₃₀N₂H₄F₁₁₈", "other_starts_relaxed_by_dft_lie_higher_by_eV": [0.02, 0.16, 0.25], "bonded_neighbours_Å": {"Sn13": "F78 1.92, F79 1.92, F115 2.10, F82 2.10, N152 2.13, N149 2.13"}, "bonds_that_tie_it_to_the_surface_Å": {"Sn13": [2.1, 2.1]}, "ligands'_bonds_to_metal_atoms_Å": ["NH₂: N149–Sn13 2.13, N149–Sn16 2.12", "NH₂: N152–Sn10 2.12, N152–Sn13 2.13"], "rise_from_its_starting_place_Å": 0.2, "bader_charges_e": {"Sn13": 2.66, "N149": -1.31, "N152": -1.31, "sum over the ligands": -0.82}, "gap_eV": {"r²SCAN+rVV10": 3.79, "HSE06-D3(BJ)": 4.9}, "dipole_e_Å": 0.04}, {"state": "the surface with 3 NH₂ on its Sn atom and 3 F fewer", "formula": "Sn₃₀N₃H₆F₁₁₇", "other_starts_relaxed_by_dft_lie_higher_by_eV": [0.33], "bonded_neighbours_Å": {"Sn13": "F78 1.93, F79 1.93, F114 2.12, N151 2.14, N148 2.16, N154 2.17"}, "bonds_that_tie_it_to_the_surface_Å": {"Sn13": [2.12]}, "ligands'_bonds_to_metal_atoms_Å": ["NH₂: N148–Sn13 2.16, N148–Sn16 2.12", "NH₂: N151–Sn10 2.12, N151–Sn13 2.14", "NH₂: N154–Sn4 2.12, N154–Sn13 2.17"], "rise_from_its_starting_place_Å": 0.27, "bader_charges_e": {"Sn13": 2.59, "N148": -1.32, "N151": -1.31, "N154": -1.32, "sum over the ligands": -1.29}, "gap_eV": {"r²SCAN+rVV10": 3.66, "HSE06-D3(BJ)": 4.73}, "band_edges_from_the_vacuum_eV": {"r²SCAN+rVV10": {"highest_filled": -10.36, "lowest_empty": -6.7}, "HSE06-D3(BJ)": {"highest_filled": -11.19, "lowest_empty": -6.46}}, "dipole_e_Å": 0.08, "positions_Å": "Sn4 10.26 -1.31 15.68; Sn10 7.69 3.83 15.65; Sn13 6.44 -0.02 15.81; Sn16 5.12 -3.83 15.66; F78 6.28 0.08 17.73; F79 6.44 -0.02 13.87; F114 4.57 0.98 15.70; N148 5.12 -1.73 15.93; H149 4.73 -1.62 16.87; H150 4.39 -1.46 15.26; N151 7.66 1.73 15.95; H152 7.98 1.67 16.92; H153 8.44 1.46 15.34; N154 8.16 -1.31 16.01; H155 8.10 -1.64 16.97; H156 7.89 -2.09 15.41"}, {"state": "NH₃", "formula": "NH₃", "bonded_neighbours_Å": {"H1": "N2 1.01"}, "bader_charges_e": {"H1": 0.35, "N2": -1.05}}, {"state": "HF", "formula": "HF", "bonded_neighbours_Å": {"H1": "F2 0.92"}, "bader_charges_e": {"H1": 0.72, "F2": -0.72}}, {"state": "the surface without its Sn atom and 4 F", "formula": "Sn₂₉F₁₁₆", "other_starts_relaxed_by_dft_lie_higher_by_eV": [0.0, 0.07, 0.16], "bonded_neighbours_Å": {"F82": "Sn4 1.90", "F78": "Sn21 1.90", "F77": "Sn10 1.86", "F79": "Sn20 1.90", "Sn21": "F113 1.88, F78 1.90, F114 1.92, F123 2.08, F112 2.10, F143 2.13", "Sn15": "F92 1.86, F93 1.88, F102 2.00, F124 2.01, F91 2.04", "Sn10": "F77 1.86, F70 1.88, F67 2.00, F68 2.01, F69 2.04", "Sn20": "F105 1.89, F79 1.90, F111 2.02, F75 2.03, F99 2.04, F110 2.04"}, "gap_eV": {"r²SCAN+rVV10": 3.42, "HSE06-D3(BJ)": 4.88}, "dipole_e_Å": 0.05, "positions_Å": "Sn10 7.72 16.62 15.20; Sn15 5.11 9.08 15.18; Sn20 5.14 15.41 11.73; Sn21 2.71 14.12 15.61; F77 7.22 15.30 16.40; F78 4.50 13.52 15.63; F79 5.30 15.49 13.62; F82 8.34 12.18 15.63"}, {"state": "SnF(NH₂)₃", "formula": "SnN₃H₆F", "bonded_neighbours_Å": {"Sn1": "F2 1.94, N3 2.01, N9 2.01, N6 2.01"}, "bader_charges_e": {"Sn1": 2.27, "F2": -0.76, "N3": -1.26, "N6": -1.26, "N9": -1.26}, "homo_lumo_gap_eV": {"r²SCAN+rVV10": 5.08, "HSE06-D3(BJ)": 5.94}, "positions_Å": "Sn1 8.84 8.18 8.50; F2 9.56 6.42 8.90; N3 9.78 8.93 6.89; H4 10.52 9.58 7.14; H5 10.20 8.21 6.31; N6 6.87 7.99 8.14; H7 6.66 8.03 7.15; H8 6.49 7.12 8.49; N9 9.16 9.37 10.10; H10 8.32 9.48 10.65; H11 9.88 9.01 10.71"}, {"state": "SnF₄", "formula": "SnF₄", "bonded_neighbours_Å": {"Sn1": "F5 1.88, F4 1.88, F2 1.88, F3 1.88"}, "bader_charges_e": {"Sn1": 2.72, "F5": -0.68}}]}, "run_times": ["r²SCAN+rVV10 relaxation in our DFT code, with the learned potential PET-MAD choosing the steps, 16 runs (145 to 156 atoms): 55 to 207 s each on 16 vCPUs (AMD EPYC, Intel Xeon).", "r²SCAN+rVV10 single point in our DFT code, with a search for lower electronic states, 16 runs (145 to 156 atoms): 74 to 325 s each on 16 vCPUs (AMD EPYC, AMD EPYC 9755, Intel Xeon, Intel Xeon 6975P-C).", "search for low forms with the learned potential PET-MAD and D3(BJ), 9 runs (145 to 156 atoms): 1,938 to 8,498 s each on 16 vCPUs (AMD EPYC, Intel Xeon).", "search for low forms with the learned potential PET-MAD and D3(BJ) (150 atoms): 3,029 s on 32 vCPUs (AMD EPYC).", "rev-vdW-DF2 single point in our DFT code, with a search for lower electronic states, 5 runs (145 to 156 atoms): 54 to 144 s each on 16 vCPUs (AMD EPYC, Intel Xeon).", "RPBE single point in our DFT code, with a search for lower electronic states, 5 runs (145 to 156 atoms): 41 to 105 s each on 16 vCPUs (AMD EPYC, Intel Xeon).", "HSE06-D3(BJ) single point in our DFT code, with a search for lower electronic states, 2 runs (145 to 150 atoms): 19 to 20 s each on one H200.", "ωB97M-V single point in our DFT code, with a search for lower electronic states, 2 runs (145 to 150 atoms): 34 to 40 s each on one H200.", "HSE06-D3(BJ) single point in our DFT code, with a search for lower electronic states, 2 runs (154 to 156 atoms): 19 to 33 s each on one H100.", "ωB97M-V single point in our DFT code, with a search for lower electronic states, 2 runs (154 to 156 atoms): 44 to 48 s each on one H100.", "search for a molecule's low forms with the learned potential OrbMol-v2, 4 runs (2 to 11 atoms): 13 to 33 s each on 8 vCPUs (AMD EPYC, Intel Xeon).", "r²SCAN+rVV10 relaxation of a molecule in our DFT code, with the learned potential OrbMol-v2 choosing the steps, 4 runs (2 to 11 atoms): 12 to 25 s each on 16 vCPUs (AMD EPYC, Intel Xeon).", "r²SCAN+rVV10 single point of a molecule in our DFT code, with a search for lower electronic states, 4 runs (2 to 11 atoms): 32 to 81 s each on 8 vCPUs (AMD EPYC, Intel Xeon).", "rev-vdW-DF2 single point of a molecule in our DFT code, with a search for lower electronic states, 4 runs (2 to 11 atoms): 18 to 50 s each on 8 vCPUs (AMD EPYC, AMD EPYC 9755, Intel Xeon).", "RPBE single point of a molecule in our DFT code, with a search for lower electronic states, 4 runs (2 to 11 atoms): 9 to 29 s each on 8 vCPUs (AMD EPYC, AMD EPYC 9755, Intel Xeon).", "HSE06-D3(BJ) single point of a molecule in our DFT code, with a search for lower electronic states, 2 runs (2 to 4 atoms): 19 to 54 s each on 8 vCPUs (AMD EPYC, Intel Xeon).", "ωB97M-V single point of a molecule in our DFT code, with a search for lower electronic states, 2 runs (2 to 4 atoms): 66 to 191 s each on 8 vCPUs (AMD EPYC, Intel Xeon).", "HSE06-D3(BJ) single point of a molecule in our DFT code, with a search for lower electronic states (11 atoms): 10 s on one H100.", "ωB97M-V single point of a molecule in our DFT code, with a search for lower electronic states (11 atoms): 18 s on one H100.", "HSE06-D3(BJ) single point of a molecule in our DFT code, with a search for lower electronic states (5 atoms): 10 s on one H200.", "ωB97M-V single point of a molecule in our DFT code, with a search for lower electronic states (5 atoms): 13 s on one H200.", "HSE06-D3(BJ) single point in our DFT code, with a search for lower electronic states (145 atoms): 587 s on 16 vCPUs (Intel Xeon 6975P-C).", "ωB97M-V single point in our DFT code, with a search for lower electronic states (145 atoms): 1,337 s on 16 vCPUs (AMD EPYC).", "r²SCAN+rVV10 single point of the bulk crystal in our DFT code, with a search for lower electronic states (5 atoms): 7 s on 16 vCPUs (AMD EPYC).", "rev-vdW-DF2 single point of the bulk crystal in our DFT code, with a search for lower electronic states (5 atoms): 5 s on 16 vCPUs (AMD EPYC).", "RPBE single point of the bulk crystal in our DFT code, with a search for lower electronic states (5 atoms): 6 s on 16 vCPUs (AMD EPYC).", "HSE06-D3(BJ) single point of the bulk crystal in our DFT code, with a search for lower electronic states (5 atoms): 16 s on one H200.", "ωB97M-V single point of the bulk crystal in our DFT code, with a search for lower electronic states (5 atoms): 18 s on one H100."]}